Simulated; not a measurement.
{"formula": "BiFePtO6", "space_group": "P-31c", "property": "magnetic ground state among collinear orders", "method": {"name": "r²SCAN+U (U = 2.5 eV on Fe)", "program": "dft", "known_error": "On oxides and halides with a U in our tests, it told rightly whether a magnet has a net moment or is an antiferromagnet in 158 of 184, missed measured ordered moments by 0.3 μB on average, and gave an order to 10 of 11 that really have none. Its competing phases and elements may have used one too. Put on one zero, their energies agreed within 0.13 meV per atom in nine of ten, but about one magnetic run in fifty ended in another state."}, "notes": ["The moments are spins alone, and a site's is that within a sphere whose radius is about 0.4 of its atom's shortest bond.", "The values with spin–orbit coupling rest on a further run, with no atom moved and the spins started along c. All the others leave it out."], "caution": "Some of these results are doubtful; see the notes after them.", "structure": {"cell": {"a": 5.145, "c": 9.208}, "sites": [["Bi", "2b", 0, 0, 0], ["Fe", "2c", "1/3", "2/3", 0.25], ["Pt", "2d", "2/3", "1/3", 0.25], ["O", "12i", -0.001, 0.3517, 0.6323]], "relaxed_in": "r²SCAN+U (U = 2.5 eV on Fe)", "starting_structure": "a calculated one from the Alexandria database"}, "values": {"magnetic_order": "antiferromagnetic", "kind_of_order_is_decided_in_this_method": true, "net_moment_μB_per_formula_unit": 0.0, "site_moments_μB": {"Fe": [3.9, -3.9], "O": [0.07, -0.07, 0.03, -0.03]}, "with_spin_orbit": {"sizes_of_spin_moments_μB": {"Fe": 3.9}}, "without_it_on_the_same_k_points": {"sizes_of_spin_moments_μB": {"Fe": 3.9}}, "list_of_orders": [{"order": "the ground state's order (spins opposed in 2/3 of the Fe–Fe pairs at 5.15 Å and 2/3 at 5.48 Å)", "energy_meV_per_magnetic_atom": -38}, {"order": "spins opposed in none of the Fe–Fe pairs at 5.15 Å and all at 5.48 Å", "energy_meV_per_magnetic_atom": -26}, {"order": "spins opposed in none of the Fe–Fe pairs at 5.15 Å and half at 5.48 Å", "energy_meV_per_magnetic_atom": -11.3}, {"order": "spins opposed in 2/3 of the Fe–Fe pairs at 5.15 Å and 1/3 at 5.48 Å", "energy_meV_per_magnetic_atom": -10.9}, {"order": "parallel spins", "energy_meV_per_magnetic_atom": 0}]}, "ground_state": {"method": "r²SCAN+U", "program": "dft", "energy_above_hull_meV_per_atom": 74}, "notes_on_the_results": {"notes": ["By their coarse meshes of k-points, the list's energies can be several meV off.", "Spins are opposed in 2/3 of the Fe–Fe pairs at 5.15 Å and in 2/3 at 5.48 Å. The spins form alternating (110) layers, 2.6 Å apart.", "This is the lowest state found from ten collinear starts. The list's distances and energies, per Fe, are from rougher runs with fewer k-points, on the structure relaxed from parallel spins. With the two compared states relaxed and with the full k-points, this state lies 40 meV per Fe below parallel spins. The list leaves out the state without moments, which lies at +2277.", "The electrons with a U may settle in several states, and this is the lowest that a search found in this cell.", "The crystal comes out as a metal with its U, which suits insulators: a U favours moments, and an order of charges or orbitals that would open a gap can be missed."]}}